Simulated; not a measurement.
{"formula": "La4CoInBi", "space_group": "Cmcm", "property": "plasma frequency and Fermi velocity", "method": {"name": "r²SCAN", "program": "The DFT code and BoltzTraP2 26.3.1", "known_error": "In our tests on 28 metals, its plasma frequencies missed the measured ones by 13% in the median and were mostly too high, most of all in the magnets Fe and FeSn, at 1.7 and 2.6 times the measured."}, "notes": ["BoltzTraP2 interpolated the bands from 1495 irreducible k-points. The sums over the Fermi surface are at 300 K, without spin–orbit coupling. The plasma frequency is Drude's, unscreened. All electrons are taken to have one mean free path λ, which isn't calculated. Correlations that make electrons heavier are left out.", "The remaining notes are on the crystal's structure and ground state.", "r²SCAN puts the magnetic metals Cr, Fe and Co too low in energy beside many of their compounds, so one that has been made can seem unstable, most of all where that element is among its competing phases."], "values": {"plasma_frequency_eV": 2.42, "rms_fermi_velocity_1e5_m_per_s": 3.38, "resistivity_times_mean_free_path_1e-16_ohm_m2": 30.0, "lowest_plasma_frequency_eV": 1.98, "highest_plasma_frequency_eV": 2.75, "resistivity_times_mean_free_path_along_best_axis_1e-16_ohm_m2": 24.8, "resistivity_times_mean_free_path_along_worst_axis_1e-16_ohm_m2": 43.1}, "structure": {"cell": {"a": 7.122, "b": 17.791, "c": 7.107}, "sites": [["La", "4c", 0, 0.0743, 0.25], ["La", "4c", 0, 0.4208, 0.25], ["La", "8d", 0.25, 0.25, 0], ["Co", "4c", 0, 0.2489, 0.25], ["In", "4c", 0, 0.8893, 0.25], ["Bi", "4c", 0, 0.6078, 0.25]], "relaxed_in": "r²SCAN", "starting_structure": "a calculated one from the Alexandria database"}, "ground_state": {"method": "r²SCAN", "program": "dft", "energy_above_hull_meV_per_atom": 44, "magnetic_order": "none"}, "notes_on_the_results": {"notes": ["The plasma frequency is 2.75 eV along c, 2.47 along a and 1.98 along b, with a root mean square of 2.42. On their own k-mesh, these sums have 0.63 states per eV and atom at the Fermi level.", "The resistivity times λ is 24.8 × 10⁻¹⁶ Ω m² along c, 27.5 along a and 43.1 along b, with a harmonic mean of 30.0."]}, "run_times": {"this_property": ["r²SCAN single point with band energies, 10 runs (14 atoms, 120 k-points): from 15 s (bands at 36 k-points) to 95 s (bands at 320 k-points) on 16 vCPUs, summing to 9.2 min.", "BoltzTraP2, band interpolation and Boltzmann transport, 5 runs (14 atoms, 8 bands): from 2 s (36 irreducible k-points) to 11 s (1,495 irreducible k-points) on 4 vCPUs (AMD EPYC), summing to 22 s.", "Together these used 2.5 vCPU-hours."]}}